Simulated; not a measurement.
{"material": "amorphous Ba₀.₈Ge₀.₂O₁.₂ on GaSb", "family": "amorphous insulators on silicon, germanium and other cubic channels", "design": {"channel": "GaSb", "host": "Ba", "guest": "Ge", "share": 0.2, "nitrogen": 0}, "what": "one periodic stack of amorphous Ba₀.₈Ge₀.₂O₁.₂ and GaSb(001), with two interfaces", "formula": "Ba52Ga48Ge13O90Sb40", "method": "A stack is periodic, with two abrupt interfaces on GaSb(001), and has no native oxide, interlayer, hydrogen or fixed charge. Both of the channel's faces end in Ga. The insulator has just enough extra anions to take the electrons of the faces' cut bonds. The insulator was melted and quenched between the faces by the learned potential PET-MAD, with every mass set to 25 u, under restraints that keep the channel whole, its back bonds free of anions, the anions apart and the film unpolarised. Then r²SCAN relaxed it for up to about eight steps at one k-point, with the channel's inner planes held, and lined up the two sides by the potentials at their atoms. The insulator's edges are medians over 6 cells of the glass alone, which PET-MAD quenched and r²SCAN relaxed. They are from PBE0 with 1/ε∞ of exact exchange, in one snapshot of PET-MAD's zero-point and 300 K vibrations. The channel's edges are HSE06's at r²SCAN's lattice, with the valence edge raised as spin–orbit coupling raises r²SCAN's. The code is our DFT code, but for the channel's lattice and spin–orbit shift and the glass's ε∞, which are VASP's.", "check_against_measurements": {"summary": "This method failed its check, against internal photoemission from one group on 12 channels and photoemission from seven groups on silicon. Between channels, a change in the insulator's conduction edge over the channel's valence edge was 0.68 eV off (root mean square), where 0.5 was allowed and predicting no change gives 0.70. A change of insulator was 0.69 eV off for electrons, against 0.64, and 0.87 for holes, against 0.92. Without silica, both were about twice as far off as predicting no change. Against internal photoemission, the conduction edges of insulators other than silica lay 0.5 eV too low on silicon, on average, and 0.5 eV too high on germanium. Barriers for holes were 0.7 eV too high on average, and Al₂O₃'s and HfO₂'s on silicon 0.9 to 2.3 eV too high. Nine of the alloy channels weren't compared, SiGe among them. The channel's gap, which the barrier for electrons subtracts, is unchecked, as are the density, the permittivity and the bonds.", "properties": {}}, "caveats": ["The potential feels no long-range field, and it sets where the ions near the interface end up, and so the interface's dipole. Melting eight pairs again in r²SCAN moved their mean barriers by up to 0.7 eV, and the standard errors leave that out.", "A stack has a gap if r²SCAN gives it over 0.3 eV at its one k-point. The others are averaged in, and the mean is unsound if they are the majority.", "By our own rule, a cell is partly crystallised if its cations' strongest Bragg peak is over half a perfect crystal's. Glassy ones have 0.15 to 0.4 of it, and some lie between.", "The hybrid's gaps of these glasses can miss those of real films by about 2 eV either way. Silica's is 9.9 eV against a measured 8.9 (Afanas'ev and Stesmans, 2000)."], "this_stack": {"electron_barrier_ev": 2.299, "hole_barrier_ev": 1.856, "r2scan_gap_at_one_k_point_ev": 1.042}, "mean_of_all_stacks": {"electron_barrier_ev": 1.635, "hole_barrier_ev": 2.52, "percent_with_a_gap": 90.0}, "partly_crystallised": false, "strongest_bragg_peak_of_the_cations": 0.174, "mean_atom_of_the_channel_faces": {"bonds_to_insulator_anions": 1.938, "bonds_to_insulator_cations": 0.0, "bonds_along_the_face": 0.0, "share_with_under_four_bonds": 0.062}, "largest_force_left_ev_angstrom": 0.401, "quench_ps": 13.8, "structure_from_learned_potential": {"lattice_angstrom": [[12.272, 0.0, 0.0], [0.0, 12.272, 0.0], [0.0, 0.0, 39.3]], "sites_fractional": [["Ga", 0.9935, 0.9675, 0.3879], ["Ga", 0.2537, 0.2747, 0.393], ["Ga", 0.0156, 0.5365, 0.3948], ["Ga", 0.237, 0.7038, 0.3929], ["Ga", 0.5276, 0.0081, 0.3884], ["Ga", 0.7036, 0.1995, 0.3782], ["Ga", 0.4464, 0.4686, 0.3916], ["Ga", 0.7767, 0.7993, 0.3881], ["Sb", 0.1168, 0.3845, 0.3538], ["Sb", 0.3688, 0.1232, 0.3564], ["Sb", 0.1376, 0.8615, 0.3525], ["Sb", 0.3689, 0.6131, 0.3485], ["Sb", 0.6171, 0.3788, 0.3549], ["Sb", 0.882, 0.1192, 0.3517], ["Sb", 0.6289, 0.8787, 0.3469], ["Sb", 0.8729, 0.6337, 0.3532], ["Ga", 0.0016, 0.2543, 0.3132], ["Ga", 0.251, 0.9999, 0.3138], ["Ga", 0.0016, 0.7506, 0.3127], ["Ga", 0.2418, 0.4929, 0.3108], ["Ga", 0.4937, 0.2456, 0.3143], ["Ga", 0.7544, 0.0039, 0.3101], ["Ga", 0.4981, 0.7466, 0.3119], ["Ga", 0.7505, 0.502, 0.3138], ["Sb", 0.125, 0.125, 0.2732], ["Sb", 0.375, 0.375, 0.2732], ["Sb", 0.125, 0.625, 0.2732], ["Sb", 0.375, 0.875, 0.2732], ["Sb", 0.625, 0.125, 0.2732], ["Sb", 0.875, 0.375, 0.2732], ["Sb", 0.625, 0.625, 0.2732], ["Sb", 0.875, 0.875, 0.2732], ["Ga", 0.0, 0.0, 0.2342], ["Ga", 0.25, 0.25, 0.2342], ["Ga", 0.0, 0.5, 0.2342], ["Ga", 0.25, 0.75, 0.2342], ["Ga", 0.5, 0.0, 0.2342], ["Ga", 0.75, 0.25, 0.2342], ["Ga", 0.5, 0.5, 0.2342], ["Ga", 0.75, 0.75, 0.2342], ["Sb", 0.125, 0.375, 0.1952], ["Sb", 0.375, 0.125, 0.1952], ["Sb", 0.125, 0.875, 0.1952], ["Sb", 0.375, 0.625, 0.1952], ["Sb", 0.625, 0.375, 0.1952], ["Sb", 0.875, 0.125, 0.1952], ["Sb", 0.625, 0.875, 0.1952], ["Sb", 0.875, 0.625, 0.1952], ["Ga", 0.0, 0.25, 0.1561], ["Ga", 0.25, 0.0, 0.1561], ["Ga", 0.0, 0.75, 0.1561], ["Ga", 0.25, 0.5, 0.1561], ["Ga", 0.5, 0.25, 0.1561], ["Ga", 0.75, 0.0, 0.1561], ["Ga", 0.5, 0.75, 0.1561], ["Ga", 0.75, 0.5, 0.1561], ["Sb", 0.125, 0.125, 0.1171], ["Sb", 0.375, 0.375, 0.1171], ["Sb", 0.125, 0.625, 0.1171], ["Sb", 0.375, 0.875, 0.1171], ["Sb", 0.625, 0.125, 0.1171], ["Sb", 0.875, 0.375, 0.1171], ["Sb", 0.625, 0.625, 0.1171], ["Sb", 0.875, 0.875, 0.1171], ["Ga", 0.0028, 0.9962, 0.0773], ["Ga", 0.2507, 0.251, 0.0764], ["Ga", 0.0026, 0.5001, 0.0777], ["Ga", 0.2524, 0.7463, 0.0771], ["Ga", 0.4971, 0.0019, 0.078], ["Ga", 0.745, 0.253, 0.0774], ["Ga", 0.4998, 0.4975, 0.0756], ["Ga", 0.7558, 0.7456, 0.0775], ["Sb", 0.1253, 0.3791, 0.0363], ["Sb", 0.3733, 0.1229, 0.0364], ["Sb", 0.1247, 0.8653, 0.0366], ["Sb", 0.3729, 0.6227, 0.0351], ["Sb", 0.6199, 0.3703, 0.0343], ["Sb", 0.8737, 0.1249, 0.0407], ["Sb", 0.6262, 0.8746, 0.0411], ["Sb", 0.8847, 0.6238, 0.0367], ["Ga", 0.9739, 0.2692, 0.0013], ["Ga", 0.2679, 0.9727, 0.9978], ["Ga", 0.0291, 0.719, 0.9916], ["Ga", 0.2225, 0.5242, 0.9934], ["Ga", 0.5187, 0.2165, 0.9934], ["Ga", 0.7279, 0.0183, 0.0028], ["Ga", 0.4868, 0.7747, 0.0012], ["Ga", 0.7789, 0.4743, 0.0004], ["O", 0.7665, 0.4201, 0.4858], ["Ba", 0.9993, 0.7529, 0.4604], ["Ge", 0.4103, 0.9747, 0.5718], ["O", 0.1351, 0.3992, 0.5207], ["Ba", 0.1786, 0.3307, 0.8399], ["Ba", 0.4912, 0.2236, 0.8765], ["Ba", 0.3217, 0.7447, 0.9385], ["O", 0.0665, 0.6729, 0.6625], ["Ba", 0.3514, 0.0157, 0.7834], ["Ge", 0.1876, 0.3142, 0.5539], ["O", 0.6948, 0.7574, 0.4269], ["O", 0.9424, 0.0434, 0.9046], ["O", 0.7196, 0.5743, 0.8296], ["O", 0.1447, 0.5033, 0.8925], ["O", 0.5117, 0.8945, 0.5897], ["O", 0.1155, 0.6384, 0.41], ["O", 0.6314, 0.047, 0.887], ["O", 0.3458, 0.5835, 0.4852], ["O", 0.8228, 0.7606, 0.8665], ["Ba", 0.0593, 0.4837, 0.6346], ["O", 0.7769, 0.9644, 0.9624], ["O", 0.116, 0.1897, 0.5562], ["Ba", 0.3292, 0.8784, 0.4861], ["Ba", 0.7488, 0.7485, 0.9512], ["O", 0.7402, 0.0928, 0.5894], ["Ge", 0.9972, 0.1526, 0.8809], ["Ba", 0.6764, 0.9461, 0.5485], ["Ge", 0.6865, 0.3179, 0.5053], ["O", 0.8033, 0.1661, 0.73], ["Ba", 0.2726, 0.687, 0.8218], ["Ge", 0.7624, 0.6301, 0.8687], ["O", 0.5382, 0.6495, 0.6427], ["Ba", 0.5017, 0.9953, 0.943], ["O", 0.3525, 0.2125, 0.8175], ["O", 0.1288, 0.8076, 0.8513], ["O", 0.7427, 0.5428, 0.9613], ["O", 0.4998, 0.9564, 0.7529], ["O", 0.3089, 0.1451, 0.6703], ["O", 0.1693, 0.2409, 0.4309], ["Ba", 0.1088, 0.9924, 0.5292], ["O", 0.6303, 0.3551, 0.6902], ["Ba", 0.8229, 0.9623, 0.8504], ["O", 0.8012, 0.7857, 0.5698], ["Ba", 0.9643, 0.0965, 0.6922], ["O", 0.3822, 0.8788, 0.9874], ["O", 0.0246, 0.1519, 0.4795], ["O", 0.9345, 0.5037, 0.4318], ["O", 0.4973, 0.5484, 0.4292], ["O", 0.6957, 0.3448, 0.5492], ["O", 0.7968, 0.9606, 0.672], ["O", 0.5457, 0.3109, 0.4941], ["Ba", 0.993, 0.998, 0.9653], ["O", 0.8695, 0.3645, 0.9849], ["Ge", 0.4228, 0.1357, 0.6434], ["Ba", 0.2522, 0.9509, 0.701], ["O", 0.6563, 0.9278, 0.478], ["O", 0.1348, 0.1833, 0.8892], ["Ge", 0.4168, 0.6436, 0.4525], ["Ba", 0.6886, 0.5604, 0.6912], ["O", 0.644, 0.6467, 0.8937], ["O", 0.1209, 0.4275, 0.7065], ["O", 0.9539, 0.1635, 0.6326], ["O", 0.6324, 0.3596, 0.8914], ["O", 0.15, 0.8092, 0.4926], ["O", 0.4224, 0.2959, 0.7527], ["Ba", 0.5354, 0.1105, 0.4731], ["Ba", 0.7859, 0.5524, 0.5621], ["O", 0.3448, 0.4431, 0.8067], ["O", 0.3302, 0.3151, 0.5451], ["Ba", 0.4811, 0.7528, 0.7532], ["O", 0.4779, 0.5816, 0.7095], ["O", 0.3696, 0.7714, 0.6798], ["O", 0.03, 0.2203, 0.9614], ["Ba", 0.5629, 0.4912, 0.9371], ["Ba", 0.8796, 0.2522, 0.5786], ["O", 0.0564, 0.0206, 0.4267], ["O", 0.4688, 0.723, 0.8207], ["O", 0.3796, 0.8916, 0.896], ["Ba", 0.7234, 0.5377, 0.437], ["O", 0.1347, 0.6277, 0.9731], ["Ba", 0.9593, 0.1378, 0.7783], ["Ba", 0.9624, 0.418, 0.9286], ["Ba", 0.1809, 0.7834, 0.6183], ["Ge", 0.4294, 0.642, 0.6714], ["Ge", 0.2777, 0.4803, 0.908], ["O", 0.0658, 0.3164, 0.7842], ["O", 0.0289, 0.8377, 0.5712], ["Ge", 0.5981, 0.8381, 0.4494], ["O", 0.6971, 0.7527, 0.7247], ["O", 0.2898, 0.915, 0.5581], ["Ba", 0.1916, 0.6232, 0.7099], ["O", 0.1303, 0.0635, 0.7438], ["O", 0.7353, 0.1871, 0.4926], ["Ba", 0.1569, 0.1535, 0.6212], ["Ba", 0.8499, 0.0319, 0.4657], ["Ge", 0.9202, 0.7948, 0.5448], ["O", 0.9049, 0.8989, 0.5128], ["O", 0.5292, 0.0602, 0.66], ["Ba", 0.9795, 0.3575, 0.4777], ["Ba", 0.9389, 0.7921, 0.6928], ["O", 0.53, 0.7412, 0.9577], ["O", 0.3265, 0.5491, 0.6587], ["Ba", 0.0214, 0.6935, 0.8924], ["O", 0.2455, 0.062, 0.4707], ["O", 0.4729, 0.0424, 0.5359], ["Ba", 0.0628, 0.8602, 0.7861], ["O", 0.3327, 0.7314, 0.4284], ["Ba", 0.3436, 0.3742, 0.4819], ["O", 0.085, 0.9414, 0.6643], ["Ba", 0.7044, 0.9702, 0.7378], ["Ba", 0.24, 0.2318, 0.9482], ["Ba", 0.1957, 0.9712, 0.886], ["Ge", 0.1311, 0.1171, 0.4516], ["O", 0.3719, 0.0792, 0.6029], ["O", 0.4614, 0.2141, 0.9502], ["O", 0.4678, 0.2656, 0.6304], ["O", 0.5036, 0.9243, 0.4274], ["Ba", 0.7519, 0.1566, 0.9271], ["O", 0.3606, 0.3645, 0.411], ["Ba", 0.1576, 0.6252, 0.5288], ["Ba", 0.5172, 0.2319, 0.5665], ["O", 0.5541, 0.3346, 0.8137], ["Ba", 0.357, 0.4895, 0.5982], ["O", 0.2122, 0.6114, 0.587], ["O", 0.2184, 0.0091, 0.9549], ["O", 0.368, 0.5861, 0.8966], ["O", 0.2678, 0.8179, 0.77], ["Ba", 0.8858, 0.9647, 0.6155], ["O", 0.6326, 0.1206, 0.9847], ["O", 0.941, 0.6686, 0.5234], ["O", 0.1822, 0.3579, 0.5969], ["Ba", 0.6773, 0.3187, 0.7499], ["O", 0.0048, 0.699, 0.7493], ["O", 0.6245, 0.1138, 0.4064], ["O", 0.2815, 0.4611, 0.9539], ["O", 0.9933, 0.0969, 0.8395], ["Ba", 0.9829, 0.4776, 0.7522], ["O", 0.8651, 0.5401, 0.8831], ["O", 0.5154, 0.738, 0.47], ["Ba", 0.509, 0.5288, 0.8449], ["Ba", 0.7952, 0.6897, 0.7758], ["O", 0.3292, 0.3568, 0.8925], ["O", 0.852, 0.9299, 0.7867], ["Ba", 0.5846, 0.8627, 0.6504], ["Ge", 0.42, 0.3229, 0.7966], ["O", 0.8829, 0.8846, 0.4082], ["Ba", 0.4326, 0.3721, 0.6905], ["Ba", 0.547, 0.8293, 0.8677], ["O", 0.9089, 0.2658, 0.8846], ["O", 0.974, 0.7804, 0.9528], ["Ba", 0.2047, 0.271, 0.7393], ["Ba", 0.7032, 0.1836, 0.6587], ["O", 0.889, 0.4507, 0.5995], ["Ba", 0.7663, 0.3706, 0.8475], ["O", 0.7833, 0.496, 0.745]]}, "structure_after_r2scan": {"lattice_angstrom": [[12.272, 0.0, 0.0], [0.0, 12.272, 0.0], [0.0, 0.0, 39.3]], "sites_fractional": [["Ga", 0.9904, 0.9706, 0.3888], ["Ga", 0.2545, 0.2791, 0.3933], ["Ga", 0.0127, 0.5507, 0.396], ["Ga", 0.2362, 0.7113, 0.3932], ["Ga", 0.5298, 0.0137, 0.3899], ["Ga", 0.7052, 0.2051, 0.3806], ["Ga", 0.4471, 0.4705, 0.3933], ["Ga", 0.774, 0.8023, 0.3898], ["Sb", 0.1158, 0.3907, 0.3552], ["Sb", 0.3697, 0.1256, 0.3575], ["Sb", 0.1359, 0.866, 0.353], ["Sb", 0.3688, 0.6148, 0.3498], ["Sb", 0.6151, 0.3801, 0.3553], ["Sb", 0.8812, 0.1228, 0.3522], ["Sb", 0.6281, 0.8827, 0.3479], ["Sb", 0.8709, 0.64, 0.3533], ["Ga", 0.0039, 0.2573, 0.3136], ["Ga", 0.2518, 0.0014, 0.314], ["Ga", 0.0031, 0.7526, 0.3126], ["Ga", 0.2428, 0.4946, 0.3114], ["Ga", 0.4931, 0.245, 0.3143], ["Ga", 0.7547, 0.0047, 0.3104], ["Ga", 0.4987, 0.7469, 0.3127], ["Ga", 0.7513, 0.5032, 0.3141], ["Sb", 0.125, 0.125, 0.2732], ["Sb", 0.375, 0.375, 0.2732], ["Sb", 0.125, 0.625, 0.2732], ["Sb", 0.375, 0.875, 0.2732], ["Sb", 0.625, 0.125, 0.2732], ["Sb", 0.875, 0.375, 0.2732], ["Sb", 0.625, 0.625, 0.2732], ["Sb", 0.875, 0.875, 0.2732], ["Ga", 0.0, 0.0, 0.2342], ["Ga", 0.25, 0.25, 0.2342], ["Ga", 0.0, 0.5, 0.2342], ["Ga", 0.25, 0.75, 0.2342], ["Ga", 0.5, 0.0, 0.2342], ["Ga", 0.75, 0.25, 0.2342], ["Ga", 0.5, 0.5, 0.2342], ["Ga", 0.75, 0.75, 0.2342], ["Sb", 0.125, 0.375, 0.1952], ["Sb", 0.375, 0.125, 0.1952], ["Sb", 0.125, 0.875, 0.1952], ["Sb", 0.375, 0.625, 0.1952], ["Sb", 0.625, 0.375, 0.1952], ["Sb", 0.875, 0.125, 0.1952], ["Sb", 0.625, 0.875, 0.1952], ["Sb", 0.875, 0.625, 0.1952], ["Ga", 0.0, 0.25, 0.1561], ["Ga", 0.25, 0.0, 0.1561], ["Ga", 0.0, 0.75, 0.1561], ["Ga", 0.25, 0.5, 0.1561], ["Ga", 0.5, 0.25, 0.1561], ["Ga", 0.75, 0.0, 0.1561], ["Ga", 0.5, 0.75, 0.1561], ["Ga", 0.75, 0.5, 0.1561], ["Sb", 0.125, 0.125, 0.1171], ["Sb", 0.375, 0.375, 0.1171], ["Sb", 0.125, 0.625, 0.1171], ["Sb", 0.375, 0.875, 0.1171], ["Sb", 0.625, 0.125, 0.1171], ["Sb", 0.875, 0.375, 0.1171], ["Sb", 0.625, 0.625, 0.1171], ["Sb", 0.875, 0.875, 0.1171], ["Ga", 0.0074, 0.9921, 0.0772], ["Ga", 0.2536, 0.2471, 0.0762], ["Ga", 0.0047, 0.4987, 0.0782], ["Ga", 0.2543, 0.7441, 0.077], ["Ga", 0.4976, 0.0004, 0.0779], ["Ga", 0.7461, 0.2512, 0.0771], ["Ga", 0.5023, 0.4954, 0.0753], ["Ga", 0.7566, 0.7439, 0.0778], ["Sb", 0.1279, 0.3761, 0.0382], ["Sb", 0.3721, 0.1154, 0.0354], ["Sb", 0.1301, 0.8621, 0.0356], ["Sb", 0.3741, 0.62, 0.0357], ["Sb", 0.6208, 0.3663, 0.0337], ["Sb", 0.877, 0.1206, 0.0421], ["Sb", 0.6268, 0.8719, 0.042], ["Sb", 0.8854, 0.6214, 0.0378], ["Ga", 0.9826, 0.2608, 0.0028], ["Ga", 0.2773, 0.9596, 0.9938], ["Ga", 0.0307, 0.7145, 0.9926], ["Ga", 0.2261, 0.5171, 0.9949], ["Ga", 0.5211, 0.2053, 0.9935], ["Ga", 0.7343, 0.0132, 0.0041], ["Ga", 0.4907, 0.7678, 0.0015], ["Ga", 0.7876, 0.4662, 0.0016], ["O", 0.7824, 0.3758, 0.4749], ["Ba", 0.9911, 0.7638, 0.4605], ["Ge", 0.4111, 0.9889, 0.5718], ["O", 0.142, 0.4133, 0.5203], ["Ba", 0.1899, 0.3337, 0.8406], ["Ba", 0.51, 0.2238, 0.8777], ["Ba", 0.3572, 0.7483, 0.9296], ["O", 0.0845, 0.7112, 0.6645], ["Ba", 0.3713, 0.0516, 0.7775], ["Ge", 0.1941, 0.333, 0.5545], ["O", 0.6948, 0.7609, 0.429], ["O", 0.9419, 0.0558, 0.9038], ["O", 0.7399, 0.5708, 0.8292], ["O", 0.168, 0.5248, 0.8925], ["O", 0.515, 0.9073, 0.588], ["O", 0.1157, 0.6478, 0.4115], ["O", 0.6543, 0.0624, 0.8869], ["O", 0.3454, 0.5976, 0.4874], ["O", 0.8409, 0.7701, 0.8593], ["Ba", 0.0683, 0.5181, 0.6346], ["O", 0.7773, 0.9569, 0.9635], ["O", 0.1244, 0.2077, 0.5577], ["Ba", 0.323, 0.8782, 0.4862], ["Ba", 0.7587, 0.7457, 0.9488], ["O", 0.73, 0.1326, 0.5936], ["Ge", 0.9977, 0.1721, 0.884], ["Ba", 0.6821, 0.9824, 0.5484], ["Ge", 0.6916, 0.3141, 0.504], ["O", 0.8242, 0.177, 0.7398], ["Ba", 0.2778, 0.6669, 0.8145], ["Ge", 0.7782, 0.6421, 0.8663], ["O", 0.552, 0.6462, 0.6383], ["Ba", 0.5457, 0.9884, 0.9391], ["O", 0.3654, 0.211, 0.8207], ["O", 0.1568, 0.8147, 0.8483], ["O", 0.7687, 0.5384, 0.9617], ["O", 0.5383, 0.9451, 0.7755], ["O", 0.3159, 0.1628, 0.6728], ["O", 0.1645, 0.2425, 0.4297], ["Ba", 0.1097, 0.0133, 0.529], ["O", 0.6454, 0.3591, 0.6916], ["Ba", 0.826, 0.9823, 0.8513], ["O", 0.7996, 0.8179, 0.5746], ["Ba", 0.9678, 0.1277, 0.6927], ["O", 0.3956, 0.8729, 0.9834], ["O", 0.0255, 0.1557, 0.4791], ["O", 0.9346, 0.5252, 0.4345], ["O", 0.4943, 0.5494, 0.4317], ["O", 0.7065, 0.3751, 0.5446], ["O", 0.8203, 0.9921, 0.675], ["O", 0.5516, 0.3219, 0.4921], ["Ba", 0.9979, 0.9907, 0.9628], ["O", 0.8752, 0.3526, 0.9858], ["Ge", 0.4269, 0.1319, 0.6458], ["Ba", 0.2521, 0.9602, 0.6949], ["O", 0.653, 0.9342, 0.4797], ["O", 0.1407, 0.1727, 0.8852], ["Ge", 0.4165, 0.6507, 0.4534], ["Ba", 0.7105, 0.5599, 0.6879], ["O", 0.6588, 0.6638, 0.8905], ["O", 0.1256, 0.4391, 0.703], ["O", 0.9515, 0.1959, 0.634], ["O", 0.6591, 0.353, 0.8955], ["O", 0.1414, 0.8179, 0.4944], ["O", 0.4268, 0.2823, 0.7545], ["Ba", 0.5208, 0.1161, 0.4747], ["Ba", 0.7755, 0.5898, 0.5679], ["O", 0.3567, 0.4417, 0.8079], ["O", 0.3382, 0.3366, 0.548], ["Ba", 0.4865, 0.7583, 0.7506], ["O", 0.5039, 0.5847, 0.7074], ["O", 0.3993, 0.7754, 0.6787], ["O", 0.0458, 0.1991, 0.9664], ["Ba", 0.5813, 0.497, 0.9379], ["Ba", 0.88, 0.291, 0.5819], ["O", 0.0581, 0.0175, 0.4276], ["O", 0.4704, 0.7042, 0.8164], ["O", 0.4173, 0.9021, 0.8904], ["Ba", 0.7244, 0.531, 0.4379], ["O", 0.1241, 0.6089, 0.9764], ["Ba", 0.9832, 0.1414, 0.7798], ["Ba", 0.974, 0.4594, 0.9366], ["Ba", 0.184, 0.8172, 0.6145], ["Ge", 0.4492, 0.6425, 0.6696], ["Ge", 0.2901, 0.4743, 0.9103], ["O", 0.0905, 0.3243, 0.7819], ["O", 0.0262, 0.8633, 0.5725], ["Ge", 0.5978, 0.844, 0.4507], ["O", 0.7374, 0.7647, 0.7183], ["O", 0.2936, 0.9266, 0.5568], ["Ba", 0.2076, 0.6411, 0.709], ["O", 0.1646, 0.0614, 0.7447], ["O", 0.7125, 0.1701, 0.5041], ["Ba", 0.1602, 0.1809, 0.6233], ["Ba", 0.8414, 0.0464, 0.4659], ["Ge", 0.9147, 0.8211, 0.5471], ["O", 0.8982, 0.9246, 0.5155], ["O", 0.5179, 0.0442, 0.6658], ["Ba", 0.9998, 0.3639, 0.4733], ["Ba", 0.9347, 0.8098, 0.6954], ["O", 0.5435, 0.7208, 0.9605], ["O", 0.3432, 0.5512, 0.6589], ["Ba", 0.0376, 0.707, 0.8892], ["O", 0.2458, 0.0678, 0.4712], ["O", 0.4734, 0.068, 0.5391], ["Ba", 0.0849, 0.86, 0.7832], ["O", 0.3322, 0.7367, 0.4289], ["Ba", 0.3527, 0.3897, 0.4837], ["O", 0.0953, 0.9895, 0.6567], ["Ba", 0.7265, 0.9813, 0.7413], ["Ba", 0.2475, 0.2214, 0.9466], ["Ba", 0.2267, 0.9763, 0.883], ["Ge", 0.131, 0.1183, 0.4509], ["O", 0.3655, 0.0773, 0.6071], ["O", 0.4712, 0.1984, 0.9497], ["O", 0.4931, 0.2528, 0.6336], ["O", 0.5033, 0.9293, 0.4285], ["Ba", 0.7683, 0.1887, 0.9325], ["O", 0.3596, 0.3675, 0.4127], ["Ba", 0.1444, 0.6371, 0.5296], ["Ba", 0.5344, 0.2499, 0.5683], ["O", 0.5645, 0.3343, 0.8142], ["Ba", 0.3568, 0.5178, 0.595], ["O", 0.2061, 0.6355, 0.5881], ["O", 0.2222, 0.9914, 0.9514], ["O", 0.4, 0.5638, 0.903], ["O", 0.2775, 0.7843, 0.7603], ["Ba", 0.9007, 0.9955, 0.6162], ["O", 0.6443, 0.1217, 0.9872], ["O", 0.9285, 0.6918, 0.5274], ["O", 0.1807, 0.3863, 0.5963], ["Ba", 0.6915, 0.3303, 0.7525], ["O", 0.0129, 0.6984, 0.751], ["O", 0.6276, 0.1179, 0.4084], ["O", 0.2765, 0.4473, 0.9557], ["O", 0.9492, 0.1584, 0.8416], ["Ba", 0.995, 0.4805, 0.7499], ["O", 0.8794, 0.5594, 0.8858], ["O", 0.5142, 0.7444, 0.4711], ["Ba", 0.5293, 0.5294, 0.8448], ["Ba", 0.8081, 0.6949, 0.7753], ["O", 0.3262, 0.3462, 0.8945], ["O", 0.8819, 0.9393, 0.7843], ["Ba", 0.5909, 0.8602, 0.6456], ["Ge", 0.4302, 0.3205, 0.798], ["O", 0.8806, 0.8885, 0.4095], ["Ba", 0.4501, 0.3753, 0.6897], ["Ba", 0.5562, 0.8554, 0.8478], ["O", 0.9347, 0.2934, 0.8981], ["O", 0.9779, 0.7703, 0.9528], ["Ba", 0.2161, 0.2801, 0.7337], ["Ba", 0.6985, 0.1839, 0.657], ["O", 0.8795, 0.4879, 0.606], ["Ba", 0.7994, 0.371, 0.8524], ["O", 0.7941, 0.5073, 0.7448]]}, "definitions": "The barrier for holes is the channel's valence edge less the insulator's, and that for electrons is the insulator's conduction edge less the channel's. By our own rule, the glass's valence edge passes over one filled level for every 20 anions, which in oxides usually puts it 0.2 to 0.7 eV under the highest, and with nitrogen can put it further. Its conduction edge passes over up to as many empty levels that are spread over fewer than ten atoms.", "run_times": ["r²SCAN and HSE06 on the channel's crystal in our DFT code (8 atoms): 64 s on 16 vCPUs (AMD EPYC).", "melt, quench and vibrations of the glass with PET-MAD, 6 runs (99 atoms): 1,692 to 2,263 s each on 4 vCPUs (AMD EPYC).", "r²SCAN relaxation of the glass in our DFT code, 6 runs (99 atoms): 200 to 810 s each on 16 vCPUs (AMD EPYC, Intel Xeon).", "levels of the glass in our DFT code, once with HSE06 and twice with dielectric-dependent PBE0, 6 runs (99 atoms): 395 to 1,035 s each on 16 vCPUs (AMD EPYC, Intel Xeon).", "melt and quench of the insulator on the channel with PET-MAD, 10 runs (243 atoms): 666 to 3,093 s each on 16 vCPUs (AMD EPYC, Intel Xeon).", "r²SCAN relaxation of the stack in our DFT code, 10 runs (243 atoms): 465 to 885 s each on 16 vCPUs (AMD EPYC, Intel Xeon)."]}